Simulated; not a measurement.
{"formula": "La3MgAg2", "space_group": "P4/mmm", "property": "plasma frequency and Fermi velocity", "method": {"name": "r²SCAN", "program": "The DFT code and BoltzTraP2 26.3.1", "known_error": "In our tests on 28 metals, its plasma frequencies missed the measured ones by 13% in the median and were mostly too high, most of all in the magnets Fe and FeSn, at 1.7 and 2.6 times the measured."}, "notes": ["BoltzTraP2 interpolated the bands from 126 irreducible k-points. The sums over the Fermi surface are at 300 K, without spin–orbit coupling. The plasma frequency is Drude's, unscreened. All electrons are taken to have one mean free path λ, which isn't calculated. Correlations that make electrons heavier are left out.", "These are the figures of the magnetic order that is given, and can change much with that order."], "caution": "The crystal's structure or ground state is in some doubt; see the notes after the results.", "values": {"plasma_frequency_eV": 3.79, "rms_fermi_velocity_1e5_m_per_s": 4.53, "resistivity_times_mean_free_path_1e-16_ohm_m2": 17.3, "lowest_plasma_frequency_eV": 3.46, "highest_plasma_frequency_eV": 3.94, "resistivity_times_mean_free_path_along_best_axis_1e-16_ohm_m2": 16.5, "resistivity_times_mean_free_path_along_worst_axis_1e-16_ohm_m2": 19.1, "spin_polarisation_of_current_percent": -7}, "structure": {"cell": {"a": 3.873, "c": 11.596}, "sites": [["La", "1a", 0, 0, 0], ["La", "2g", 0, 0, 0.3216], ["Mg", "1d", 0.5, 0.5, 0.5], ["Ag", "2h", 0.5, 0.5, 0.166]], "relaxed_in": "r²SCAN", "starting_structure": "a calculated one from the Alexandria database"}, "ground_state": {"method": "r²SCAN", "program": "dft", "energy_above_hull_meV_per_atom": 17, "magnetic_order": "ferromagnetic", "kind_of_order_is_decided_in_this_method": false}, "notes_on_the_results": {"notes": ["The plasma frequency is 3.94 eV in the ab plane and 3.46 along c, with a root mean square of 3.79.", "The resistivity times λ is 16.5 × 10⁻¹⁶ Ω m² in the ab plane and 19.1 along c, with a harmonic mean of 17.3.", "The mean plasma frequency is 2.59 eV for the majority spin and 2.77 eV for the minority spin, which add in squares. In these sums the two spins have 0.33 and 0.45 states per eV and atom, with root-mean-square velocities of 4.77 and 4.34 × 10⁵ m/s. With one relaxation time, the current's spin polarisation is 7%, in favour of the minority spin.", "The remaining notes are on the crystal's structure and ground state.", "The magnetic order is undecided, since the lowest states are too close to rank with confidence. DFT often gives a metal weak moments that the real one lacks, so this one's may not be real."]}, "run_times": {"this_property": ["r²SCAN single point with band energies, 3 runs (6 atoms, 486 k-points, spin-polarised): from 14 s (bands at 56 k-points) to 30 s (bands at 320 k-points) on 16 vCPUs (AMD EPYC), summing to 63 s.", "BoltzTraP2, band interpolation and Boltzmann transport, 2 runs (6 atoms, 14 bands): 8 s (126 irreducible k-points) and 9 s (56 irreducible k-points) on 4 vCPUs (AMD EPYC).", "Together these used 18 vCPU-minutes."]}}